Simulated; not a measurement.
{"formula": "K2Sn2Si2O7", "space_group": "P-3m1", "property": "relaxed structure and formation energy", "method": {"name": "r²SCAN", "program": "dft", "known_error": "On oxides and halides in our tests, it missed measured formation enthalpies by 0.07 eV per atom and volumes by 1% on average. Its competing phases and elements may have used any of our builds. Put on one zero, their energies agreed within 0.13 meV per atom in nine of ten, but about one magnetic run in fifty ended in another state."}, "notes": ["A learned potential took the relaxation's first steps, and DFT finished it. No distortion of lower symmetry was looked for, except any that an order of spins or orbitals brings, so the crystal may be unstable against one.", "The values with spin–orbit coupling rest on a further run, with no atom moved. All the others leave it out.", "The hull is built from a list of measured and predicted phases of these elements, in the same method. Most of those were relaxed by a learned potential and then loosely by DFT, which in a few left the potential's cell as it was.", "A label such as O1 counts that element's sites, in the structure's order.", "The formation energy is relative to bcc K, grey Sn, diamond Si and O₂ molecules.", "Our list of phases has no other structure of this formula, so none was compared.", "The gap in r²SCAN is typically 20 to 30% too narrow, by our tests."], "structure": {"cell": {"a": 5.558, "c": 7.599}, "sites": [["K", "2d", "1/3", "2/3", 0.4073], ["Sn", "2d", "1/3", "2/3", 0.8801], ["Si", "2c", 0, 0, 0.216], ["O", "1a", 0, 0, 0], ["O", "6i", 0.1603, 0.8397, 0.7162]], "relaxed_in": "r²SCAN", "before_relaxation": {"source": "a calculated one, made by putting other elements into a structure from the Materials Project or the Crystallography Open Database and relaxing it with the learned potential PET-OMat", "space_group": "P-3m1", "cell": {"a": 5.635, "c": 7.856}, "sites": [["K", "2d", "1/3", "2/3", 0.4111], ["Sn", "2d", "1/3", "2/3", 0.8825], ["Si", "2c", 0, 0, 0.2111], ["O", "1a", 0, 0, 0], ["O", "6i", 0.1595, 0.8405, 0.7213]]}}, "values": {"formation_energy_eV_per_atom": -2.402, "energy_above_hull_meV_per_atom": 0, "cohesive_energy_eV_per_atom": 5.28, "band_gap_eV": 2.84, "gap_is_direct": false, "least_direct_gap_eV": 3.56, "density_g_per_cm3": 3.95, "volume_Å3_per_atom": 15.64, "magnetic_order": "none", "formation_energy_with_spin_orbit_eV_per_atom": -2.398, "band_gap_with_spin_orbit_eV": 2.83, "least_direct_gap_with_spin_orbit_eV": 3.52, "dimensions_of_bonding": 3, "is_polar": false, "nearest_neighbours_Å": {"Si–O": 1.63, "Sn–O": 2.08, "K–O": 2.88}, "neighbours": {"K": "9 O (3 at 2.88 and 6 at 2.93 Å)", "Sn": "3 O at 2.08 Å [SnO₃ trigonal pyramid]", "Si": "4 O (3 at 1.63 and 1 at 1.64 Å) [SiO₄ tetrahedron]", "O1": "2 Si at 1.64 Å (180° apart)", "O2": "1 Si at 1.63 Å, 1 Sn at 2.08 Å (Si–O–Sn 125°) and 3 K (1 at 2.88 and 2 at 2.93 Å)"}, "shortest_distances_of_other_pairs_Å": {"Si–Si": 3.28, "Sn–Si": 3.29, "K–K": 3.5, "K–Si": 3.52, "K–Sn": 3.59, "Sn–Sn": 3.69}, "lowest_mixture_of_other_formulas": [{"formula": "K2SnSi3O9", "space_group": "P6_3/m", "share_of_atoms": 0.659, "formation_energy_eV_per_atom": -2.683, "structure_is_from": "the Materials Project"}, {"formula": "K2Sn3O7", "space_group": "Pnma", "share_of_atoms": 0.132, "formation_energy_eV_per_atom": -1.886, "structure_is_from": "the Materials Project"}, {"formula": "K2SiO3", "space_group": "Cmce", "share_of_atoms": 0.132, "formation_energy_eV_per_atom": -2.538, "structure_is_by_analogy": true}, {"formula": "Sn", "share_of_atoms": 0.077}], "energy_above_that_mixture_meV_per_atom": -49}, "notes_on_the_results": {"notes": ["Through its 3 O, Sn shares corners with 3 Si. Through its 4 O, Si shares corners with 3 Sn and 1 Si (Si–O–Si 180°). That count leaves out K.", "The K₂SiO₃ in the mixture lies 5 meV per atom below a measured form, which is in space group P2_1/c (COD 1530995).", "The relaxed crystal is itself among the listed phases, one built by analogy with a form of K₂Pb₂Si₂O₇.", "No moments survive from a start with parallel spins.", "The band gap is indirect, from Γ to K. The least direct gap lies at a point near k = (0.31, 0.31, 0). Here k is in the reciprocal axes of the conventional cell."]}, "run_times": {"relaxation_and_ground_state": ["The learned potential PET-MAD, first guess at the structure, which DFT may not use (13 atoms): 13 s on 4 vCPUs (Intel Xeon).", "r²SCAN single point, 3 runs (13 atoms): from 8 s (48 k-points, spin-polarised) to 11 s (240 k-points) on 4 vCPUs, summing to 27 s.", "r²SCAN relaxation (13 atoms, 48 k-points, 6 steps): 12 s on 4 vCPUs (Intel Xeon).", "r²SCAN single point with band energies, 3 runs (13 atoms, 48 k-points): from 7 s (bands at 12 k-points) to 10 s (bands at 39 k-points) on 4 vCPUs (AMD EPYC), summing to 24 s.", "r²SCAN+SOC single point with band energies (13 atoms, 36 k-points, bands at 11 k-points): 9 s on 16 vCPUs (AMD EPYC).", "Together these used 7.5 vCPU-minutes."]}}